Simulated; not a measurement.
{"formula": "LiBaEuO3", "space_group": "Cmcm", "property": "electric field gradients and quadrupole couplings", "method": {"name": "r²SCAN", "program": "dft", "known_error": "In our tests on 74 crystals, none a known magnet or with a U, 83 quadrupole couplings lay typically 10% from the measured ones, but small ones can be far off, and in four salts with nearly degenerate d orbitals Fe's Mössbauer splittings were mostly 1.6 to 3 times too large."}, "notes": ["The gradients are for atoms at rest. Vzz is the tensor's principal value of largest size. A coupling is the size of eQVzz/h, for the isotope's tabulated quadrupole moment Q (Stone, IAEA, INDC(NDS)-0833, 2021). A site's number counts its element's sites in the structure's order.", "Spin–orbit coupling is left out, which can move the gradients at and beside Eu. In our tests it moved some heavy elements' by next to nothing, and Bi's in Bi₂Se₃ by over half.", "The gradients are those of the magnetic state, whose order, uneven filling of the orbitals or slight distortion can give a site a gradient or an asymmetry that the structure's symmetry forbids. Where it makes a site's atoms differ, the largest is given. An NQR line leaves out the hyperfine field of that order, which would split it.", "The remaining notes are on the crystal's structure and ground state.", "r²SCAN puts Eu's filled 4f levels too high, which narrows the gap of a compound of divalent Eu or closes it, and its volume can be 5% too small. It also binds trivalent Eu too weakly, by about 0.6 eV for each Eu atom beyond its usual error, in our test against measurement.", "Beside the open 4f shell of trivalent Ce, Eu or Yb, the gap in r²SCAN usually opens at the 4f levels, and was 4 to 8 times too narrow in our tests on five oxides.", "r²SCAN can choose the wrong magnetic order, or give one to a crystal that really has none."], "caution": "The crystal's structure or ground state is in some doubt; see the notes after the results.", "structure": {"cell": {"a": 3.552, "b": 11.474, "c": 8.964}, "sites": [["Li", "4c", 0, 0.4708, 0.25], ["Ba", "4c", 0, 0.744, 0.25], ["Eu", "4a", 0, 0, 0], ["O", "4c", 0, 0.0593, 0.25], ["O", "8f", 0, 0.3801, 0.0737]], "relaxed_in": "r²SCAN", "starting_structure": "a guess, made by putting other elements into another crystal's structure, and relaxing or resizing it with learned potentials"}, "values": {"sites": {"Li": {"Vzz_1e21_V_per_m2": -0.087, "asymmetry": 0.35, "Vzz_axis": "along c", "isotope": "7Li", "quadrupole_coupling_size_MHz": 0.084, "highest_NQR_line_MHz": 0.043}, "Ba": {"Vzz_1e21_V_per_m2": -4.33, "asymmetry": 0.09, "isotope": "137Ba", "quadrupole_coupling_size_MHz": 24.7, "highest_NQR_line_MHz": 12.4}, "Eu": {"Vzz_1e21_V_per_m2": null}, "O1": {"Vzz_1e21_V_per_m2": -1.82, "asymmetry": 0.24, "isotope": "17O", "quadrupole_coupling_size_MHz": 1.12, "highest_NQR_line_MHz": 0.334}, "O2": {"Vzz_1e21_V_per_m2": 0.95, "asymmetry": 0.59, "isotope": "17O", "quadrupole_coupling_size_MHz": 0.591, "highest_NQR_line_MHz": 0.167}}}, "ground_state": {"method": "r²SCAN", "program": "dft", "energy_above_hull_meV_per_atom": 0, "magnetic_order": "ferromagnetic", "kind_of_order_is_decided_in_this_method": false}, "notes_on_the_results": {"notes": ["In 10²¹ V/m², Vzz comes out as +13.9 (asymmetry 0.20) at Eu. That isn't given as a value, since the f shell isn't half full, and this calculation can't be relied on for which of its orbitals are filled.", "The remaining notes are on the crystal's structure and ground state.", "Its Eu has a moment of about 6 μB, which marks it as trivalent, or nearly so. The real trivalent ion has no moment in its ground state, since its orbital moment, which is left out here, cancels its spin. r²SCAN also puts its one empty majority-spin 4f level at or just above the Fermi level, which closes any real gap or makes it far too narrow.", "The magnetic order is undecided, since the lowest states are too close to rank with confidence."]}, "run_times": {"this_property": ["r²SCAN single point with electric field gradients (12 atoms, 320 k-points, spin-polarised): 31 s on 16 vCPUs (Intel Xeon)."]}}